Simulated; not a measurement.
{"formula": "Tb3Pd7P4", "space_group": "C2/m", "property": "relaxed structure and formation energy", "method": {"name": "r²SCAN", "program": "our DFT code", "known_error": "On compounds of trivalent lanthanides with 4f in the core in our tests, it missed measured volumes by 1.5% and five formation enthalpies by 0.1 eV per atom on average."}, "notes": ["A learned potential took the relaxation's first steps, and DFT finished it. No distortion of lower symmetry was looked for, except any that an order of spins or orbitals brings, so the crystal may be unstable against one.", "The hull is built from a list of measured and predicted phases of these elements, in the same method. Most of those were relaxed by a learned potential and then loosely by DFT, which in a few left the potential's cell as it was.", "The states at the Fermi level are averaged over about 0.1 eV.", "A label such as Tb1 counts that element's sites, in the structure's order.", "Our list of phases has no other structure of this formula, so none was compared.", "Tb is calculated as trivalent, with its 4f electrons held in the core, so their moment and levels are left out. Its PAW file is pslibrary's, regenerated with an added f projector that was set by agreement with VASP."], "values": {"formation_energy_eV_per_atom": -1.08, "energy_above_hull_meV_per_atom": 1, "band_gap_eV": 0.0, "states_at_fermi_level_per_eV_per_atom": 0.54, "unenhanced_sommerfeld_coefficient_mJ_per_K2_per_mol_of_atoms": 1.28, "density_g_per_cm3": 9.59, "volume_Å3_per_atom": 16.65, "magnetic_order_without_4f_moments": "none", "dimensions_of_bonding": 3, "is_polar": false, "nearest_neighbours_Å": {"Pd–P": 2.43, "Tb–P": 2.94}, "neighbours": {"Tb1": "6 P (2 at 2.95 and 4 at 2.97 Å) and 10 Pd (2 at 3.20, 4 at 3.26 and 4 at 3.48 Å) [TbP₆ octahedron, angles 85 to 95°]", "Tb2": "4 P (2 at 2.94 and 2 at 2.98 Å) and 10 Pd at 2.96 to 3.18 Å [2 more P at 3.78 to 3.87 Å]", "Pd1": "2 P at 2.43 Å (180° apart), 6 Pd (4 at 2.91 and 2 at 3.07 Å) and 4 Tb at 3.01 Å", "Pd2": "3 P (2 at 2.49 and 1 at 2.64 Å), 5 Pd (2 at 2.80, 2 at 2.87 and 1 at 3.07 Å) and 4 Tb (1 at 2.96, 2 at 3.04 and 1 at 3.20 Å)", "Pd3": "4 P (1 at 2.46, 1 at 2.50 and 2 at 2.57 Å), 3 Pd (1 at 2.78 and 2 at 2.86 Å) and 5 Tb (2 at 3.01, 1 at 3.18 and 2 at 3.48 Å) [PdP₄ tetrahedron, angles 102 to 112°]", "Pd4": "3 P (2 at 2.46 and 1 at 2.47 Å), 5 Pd (1 at 2.78, 2 at 2.80 and 2 at 2.91 Å) and 4 Tb (1 at 3.02, 1 at 3.14 and 2 at 3.26 Å)", "P1": "6 Pd at 2.43 to 2.57 Å and 3 Tb (1 at 2.95 and 2 at 2.98 Å)", "P2": "5 Pd at 2.46 to 2.64 Å and 4 Tb (2 at 2.94 and 2 at 2.97 Å)"}, "shortest_distances_of_other_pairs_Å": {"Tb–Tb": 3.99}, "lowest_mixture_of_other_formulas": [{"formula": "Tb2Pd21P6", "space_group": "Fm-3m", "share_of_atoms": 0.518, "formation_energy_eV_per_atom": -0.688, "structure_is_from": "Alexandria"}, {"formula": "TbPdP", "space_group": "P6_3/mmc", "share_of_atoms": 0.375, "formation_energy_eV_per_atom": -1.401, "structure_is_by_analogy": true}, {"formula": "TbP", "space_group": "Fm-3m", "share_of_atoms": 0.107, "formation_energy_eV_per_atom": -1.865, "structure_is_from": "the Materials Project"}], "energy_above_that_mixture_meV_per_atom": 1}, "structure": {"cell": {"a": 15.342, "b": 3.994, "c": 9.37, "beta": 125.71}, "sites": [["Tb", "2a", 0, 0, 0], ["Tb", "4i", 0.3197, 0, 0.3237], ["Pd", "2c", 0, 0, 0.5], ["Pd", "4i", 0.1671, 0, 0.4193], ["Pd", "4i", 0.3044, 0, 0.9698], ["Pd", "4i", 0.4906, 0, 0.7161], ["P", "4i", 0.1057, 0, 0.8193], ["P", "4i", 0.3412, 0, 0.7467]], "relaxed_in": "r²SCAN", "before_relaxation": {"source": "a calculated one from the Materials Project", "space_group": "C2/m", "cell": {"a": 15.341, "b": 3.998, "c": 9.378, "beta": 125.69}, "sites": [["Tb", "2a", 0, 0, 0], ["Tb", "4i", 0.3195, 0, 0.3234], ["Pd", "2c", 0, 0, 0.5], ["Pd", "4i", 0.1671, 0, 0.4201], ["Pd", "4i", 0.3045, 0, 0.9695], ["Pd", "4i", 0.4902, 0, 0.7161], ["P", "4i", 0.1056, 0, 0.8188], ["P", "4i", 0.3412, 0, 0.7466]]}}, "notes_on_the_results": {"notes": ["The formation energy is relative to hcp Tb (with weak ferromagnetic 5d moments in r²SCAN; another order or stacking of that metal may lie slightly lower), fcc Pd (ferromagnetic in r²SCAN, unlike the real metal; the moments lower it by about 10 meV per atom) and black P (measured enthalpies start from red P or else from white P, which lies higher).", "The relaxed crystal is itself among the listed phases, one from the Materials Project, and the Materials Project or the COD lists a sample in its space group.", "Formation energies here have false steps from one lanthanide to the next. The energy above the hull mostly cancels these steps. These calculations overstate the lanthanides' contraction. In our r²SCAN tests against measured cells, insulators' volumes were typically 2% too large with Pr or Nd and 1 to 2% too small with Dy to Tm, against 0.5% too large with Y, La or Lu.", "No lower state came from starting with parallel or opposed spins."]}, "run_times": {"relaxation_and_ground_state": ["Our DFT code, r²SCAN single point, 2 runs (14 atoms): 26 s (135 k-points, light settings) and 30 s (40 k-points, spin-polarised) on 4 vCPUs.", "Our DFT code, r²SCAN single point, 10 runs (14 atoms): from 9 s to 38 s (both of those: 135 k-points, spin-polarised, light settings) on 16 vCPUs, summing to 4.0 min.", "Our DFT code, r²SCAN relaxation (14 atoms, 160 k-points, 7 steps): 73 s on 16 vCPUs (AMD EPYC).", "Our DFT code, r²SCAN single point with band energies (14 atoms, 225 k-points, bands at 309 k-points): 30 s on 16 vCPUs (AMD EPYC).", "Together these used 96 vCPU-minutes."]}}